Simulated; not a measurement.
{"formula": "Cs2Ac2USe6", "space_group": "C2/m", "property": "effective masses", "method": {"name": "r²SCAN+rVV10 without spin–orbit coupling or phonons, as the bare bands' conductivity masses, averaged over each edge's carriers at 300 K", "program": "The DFT code and BoltzTraP2 26.3.1"}, "notes": ["A carrier's mass is the harmonic mean over directions.", "The distance to the next band is the least at one k-point, among the states within 0.1 eV of the edge.", "A density-of-states mass is that of one band with both spins which would hold as many carriers.", "The moments are held in their order, which a real crystal may have lost at 300 K. Another order, even of nearly the same energy, can halve or double a heavy mass.", "Values are capped at 50 mₑ. A heavier mass is only rough, and the interpolation's noise can make it far too light.", "In reality an actinide's 5f bands are much changed by spin–orbit coupling and by correlation, which are left out, so the figures for any edge that is made of them are only a rough guide.", "Coordinates of k are in the reciprocal axes of the conventional cell.", "The remaining notes are on the crystal's structure and ground state.", "A partly filled 5f shell has several states in r²SCAN, and a calculation can end in one that is up to 0.1 eV per atom above the lowest, with another gap and another ranking of the magnetic orders.", "The ground state's moments on uranium are the spins alone, without the orbital moments that spin–orbit coupling brings. The real moments on uranium, and their order, may be quite different, or they may vanish.", "r²SCAN puts the filled 5f levels of uranium too high and the empty ones too low, so the real gap may be much wider than r²SCAN's.", "r²SCAN+rVV10 can choose the wrong magnetic order, or give one to a crystal that really has none."], "caution": "Some of these results are doubtful; see the notes after them.", "structure": {"cell": {"a": 7.74, "b": 13.252, "c": 8.837, "beta": 107.23}, "sites": [["Cs", "4g", 0, 0.1718, 0], ["Ac", "4h", 0, 0.3339, 0.5], ["U", "2c", 0, 0, 0.5], ["Se", "4i", 0.2408, 0, 0.3102], ["Se", "8j", 0.2201, 0.1557, 0.6905]], "relaxed_in": "r²SCAN+rVV10", "starting_structure": "a calculated one from the Alexandria database"}, "values": {"electron_mass_mₑ": 10, "electron_masses_by_direction_mₑ": {"along a": 4.6, "along b": 14, "normal to the ab plane": "over 50"}, "electron_density_of_states_mass_mₑ": 8.5, "effective_density_of_conduction_states_at_300_K_per_cm3": 6.2e+20, "conduction_bottom_at": "near k = (0.42, 0, 0.33)", "distance_to_the_next_conduction_band_of_its_spin_eV": 0.0, "distance_to_the_conduction_bottom_of_the_other_spin_eV": 0.85, "hole_mass_mₑ": 6.2, "hole_masses_by_direction_mₑ": {"along b": 3.6, "along a": 4.9, "normal to the ab plane": "over 50"}, "hole_density_of_states_mass_mₑ": 6.0, "effective_density_of_valence_states_at_300_K_per_cm3": 3.7e+20, "valence_top_at": "near k = (0.71, 0, −0.42)", "distance_to_the_next_valence_band_of_its_spin_eV": 0.05, "distance_to_the_valence_top_of_the_other_spin_eV": 1.05}, "ground_state": {"method": "r²SCAN+rVV10", "program": "dft", "energy_above_hull_meV_per_atom": 52, "magnetic_order": "ferromagnetic", "kind_of_order_is_decided_in_this_method": false}, "notes_on_the_results": {"notes": ["Electrons, whose edge lies at a point near k = (0.42, 0, 0.33): 4.62 mₑ along a, 13.5 along b and 120 normal to the ab plane, with a harmonic mean of 10.0. Their density-of-states mass, that of one band with both spins which would hold as many carriers as all their valleys do, is 8.46 mₑ. At the edge's own wavevector, the next band of its spin lies 0.13 eV higher. Among the states within 0.1 eV of the edge, that vertical distance falls to zero. The other spin's edge lies about 0.85 eV higher.", "Holes, whose edge lies at a point near k = (0.71, 0, −0.42): 3.62 mₑ along b, 4.90 along a and 210 normal to the ab plane, with a harmonic mean of 6.18. Their density-of-states mass, that of one band with both spins which would hold as many carriers as all their valleys do, is 5.98 mₑ. At the edge's own wavevector, the next band of its spin lies 0.15 eV lower. Among the states within 0.1 eV of the edge, that vertical distance falls to about 0.05 eV. The other spin's edge lies about 1.05 eV lower.", "HSE06 puts the conduction bottom at zone-boundary point k = (0, 1, 0), so the electrons' masses may differ from these.", "The gap of these bands, 0.83 eV, is well under HSE06's, 2.53, so their edges may be other states than the real ones, or have other shapes.", "The remaining notes are on the crystal's structure and ground state.", "The magnetic order is undecided, since the lowest states are too close to rank with confidence. The spins lie 7.7 Å or more apart and hardly couple, so they would be paramagnetic at all but the lowest temperatures.", "The gap depends on the order: in r²SCAN+rVV10 and on the same k-points, another state, with opposed spins and no net moment, has a gap that is 0.05 eV wider."], "on_the_method": {"known_error": "We have no test on magnets or on bands as narrow as its electrons' and holes', whose masses depend strongly on the functional, and whose real carriers often hop as small polarons."}}, "run_times": {"this_property": ["r²SCAN+rVV10 single point with band energies, 6 runs (11 atoms, 96 k-points, spin-polarised): from 1.7 min (bands at 42 k-points) to 5.4 min (bands at 292 k-points) on 16 vCPUs (Intel Xeon), summing to 21 min.", "BoltzTraP2, band interpolation and Boltzmann transport (11 atoms, 4 bands, 450 irreducible k-points): 4 s on 4 vCPUs (AMD EPYC).", "Together these used 5.6 vCPU-hours."]}}